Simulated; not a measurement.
{"material": "amorphous SiO₂/largely crystalline HfO₂ with an oxide layer of 50% Ce and 50% Gd, at 10.9×10¹⁴ cations/cm²", "family": "thinner and thicker dipole layers between amorphous silica and largely crystalline hafnia", "design": {"dopant": "Ce", "codopant": "Gd", "share": 50, "cations": 12}, "added_cations_1e14_per_cm2": {"Ce": 5.44, "Gd": 5.44}, "method": "Learned potentials made this structure. NEP89 quenched the two films, and PET-MAD relaxed them, and then, with every mass set to 25 u, melted the middle of the stack at 5000 K, held it at 3200 K for 4.5 ps, cooled it to 1400 K in 9 ps and then to 100 K, and relaxed it. r²SCAN in VASP at 420 eV (PAW, Γ point, dipole correction) then relaxed it for up to 12 steps, towards 0.12 eV/Å. Atoms tagged 0 stayed where the potentials put them, and those tagged 2 moved as one body. A threshold shift is the vacuum step of a blank, which is the same stack with a layer of HfO₂, less this stack's. The learned potential is poor for open 4f shells, so it melted Y in place of Gd, and only the DFT relaxation tells the two apart. There Gd is trivalent, with its 4f electrons held in the core, so their levels are left out of the gap. Our DFT code has no PAW file of Eu, Gd or Yb with 4f in the core, so VASP calculated these cells. The undoped ones are our DFT code's. The blank's layer has as many cations as this one. What HSE06 adds to the blank is taken from a blank with eight. No cell was tested for whether bonds still join the silica to the hafnia.", "check_against_measurements": "At this dose the method failed its check. With La, Al and Y, mean shifts from the blank were 0.37 V off, where predicting no shift gives 0.29, though the three came out in the measured order. From the stack with no layer, which wasn't the check's zero, they were 0.20 V off. The measured values were interpolated or scaled from other doses, and the other elements and quantities are unchecked at this one. No measured shift was compared for Ce. Measured with Gd alone, in other stacks: about −0.35 V from a cap of unknown dose, though +0.11 V without the gate's silicon overlayer (Caraveo-Frescas et al., Applied Physics Letters, 2012).", "limits": "There is no silicon channel, gate metal or fixed charge, and the layer was put at the interface by hand. The potentials have no explicit long-range electrostatics. PET-MAD's energies favour large dipoles more than r²SCAN's do, so it probably exaggerates differences between layers. The slab's free faces can set its gap. The melt's height is fixed by an assumed volume for each oxide, which the added thickness mostly repeats.", "note": "This is one small glass. Its step scatters from glass to glass by 0.6 to 1.2 V, depending on the layer, so only the mean of many is a prediction. A state's shares are of its weight inside VASP's PAW spheres, and another division would give other shares.", "zero_of_the_shifts": "The blank only adds HfO₂ to HfO₂, which should shift nothing, yet its vacuum step lies 0.41 ± 0.05 V from that of the stack with no layer, for an unknown cause. So the zero of these shifts is unsure by about that much, and those from the blank were mostly more negative than the measured ones.", "threshold_shift_of_all_cells_V": {"mean": -0.702, "standard_error": 0.07, "cells": 125, "mean_from_the_stack_with_no_layer": -0.285}, "r2SCAN": {"vacuum_step_hafnia_less_silica_eV": -1.633, "slab_gap_eV": 1.739, "highest_filled_state_shares": {"O": 0.92, "Si": 0.0, "Hf": 0.0, "Ce": 0.07, "Gd": 0.01}, "lowest_empty_state_shares": {"O": 0.01, "Si": 0.0, "Hf": 0.0, "Ce": 0.99, "Gd": 0.0}, "threshold_shift_V": 0.196, "largest_force_left_eV_per_angstrom": 0.108, "dopants": {"Ce": {"effective_coordination_number": 4.74, "oxygen_bond_angstrom": 2.228, "share_of_its_oxygens_on_Si": 0.39, "share_of_its_oxygens_on_Hf": 0.26}, "Gd": {"effective_coordination_number": 5.74, "oxygen_bond_angstrom": 2.315, "share_of_its_oxygens_on_Si": 0.28, "share_of_its_oxygens_on_Hf": 0.55}}, "Si_O_Si_bridges": 41, "oxygens_on_one_Si": 14, "O_O_bonds": 0}, "structure_from_the_learned_potentials": {"cell_angstrom": [10.5, 10.5, 31.0], "elements": "O O O O Si O Si O O O O O Si O O Si Si Si O Si Si O O O Si O Si O O Si O O O Si O O O O O Si Si O O Si O O O O O Si Si O O O O O O Si Si O Si O O O Si Si O O Si O O Si O Hf Hf O O O O O O O O O O O O Hf O O Hf Hf O O O Hf Hf O O Hf O Hf Hf O Hf Hf Hf Hf O O Hf O Hf O O O O O O O O O O Hf O O O O Hf Hf Hf Hf O O O O Hf O Hf O O Hf O O O Ce O Gd O O Gd O O O O Ce Gd Ce O O O O Gd O O O Gd O O Gd O O Ce Ce Ce O O", "tags": "010011110010000101000110111100010010000011101100100010111111000110101101212112222211122112221222111211121121112222121111211121222112122222212111111111111111111111111111111111111", "positions_angstrom": [[7.958, 3.794, 7.741], [6.266, 8.592, 10.094], [5.118, 6.359, 5.441], [9.864, 5.05, 6.19], [2.891, 9.704, 9.637], [0.739, 2.823, 9.824], [3.051, 4.653, 11.214], [5.959, 7.62, 17.412], [9.252, 0.925, 7.892], [0.346, 1.408, 5.759], [4.681, 4.705, 11.613], [6.62, 9.999, 7.755], [1.799, 3.466, 8.703], [5.679, 4.941, 7.53], [5.818, 0.955, 5.582], [1.756, 7.522, 11.302], [1.825, 1.175, 6.437], [6.918, 7.311, 10.846], [1.164, 7.209, 6.648], [4.845, 2.131, 6.132], [5.746, 4.946, 5.897], [6.308, 3.475, 9.805], [7.458, 2.037, 12.033], [1.703, 10.051, 6.442], [0.897, 1.373, 10.544], [2.459, 10.14, 13.513], [7.583, 3.238, 13.083], [6.348, 6.007, 10.084], [5.318, 7.782, 7.77], [0.31, 5.913, 7.222], [3.46, 8.271, 6.096], [2.344, 4.109, 12.528], [8.858, 8.914, 8.921], [5.643, 9.071, 8.704], [2.893, 8.735, 10.968], [2.117, 8.838, 8.521], [7.311, 4.863, 5.432], [4.976, 3.59, 5.38], [1.847, 2.175, 7.725], [2.095, 8.552, 6.922], [9.583, 7.581, 9.526], [5.385, 0.484, 11.538], [7.604, 0.506, 9.986], [9.296, 1.217, 6.263], [8.963, 3.151, 13.842], [3.016, 3.903, 9.716], [4.357, 10.012, 9.022], [9.771, 6.56, 8.247], [8.529, 7.171, 10.709], [6.4, 3.652, 8.214], [5.002, 7.804, 6.17], [8.697, 2.614, 5.686], [0.491, 7.735, 10.295], [8.28, 0.032, 5.713], [10.17, 0.36, 10.234], [7.51, 9.892, 12.468], [2.545, 6.172, 10.9], [8.94, 0.04, 9.219], [7.021, 0.595, 11.503], [8.554, 7.063, 17.188], [6.719, 10.214, 6.117], [3.318, 1.574, 5.859], [5.481, 2.404, 7.642], [1.085, 1.526, 12.134], [1.248, 0.722, 13.527], [8.514, 4.124, 6.244], [2.232, 0.614, 9.989], [6.064, 8.851, 5.493], [6.144, 4.634, 10.897], [6.318, 7.382, 12.342], [1.253, 4.799, 7.954], [7.11, 6.925, 16.468], [6.205, 2.496, 23.796], [8.77, 9.519, 21.509], [7.669, 2.494, 25.188], [7.314, 9.774, 18.582], [10.136, 4.318, 21.971], [0.952, 5.996, 23.799], [0.952, 9.501, 23.796], [0.954, 2.5, 23.806], [8.927, 9.51, 23.598], [3.716, 7.75, 25.555], [4.944, 0.752, 22.024], [7.609, 4.202, 21.668], [9.936, 5.947, 19.823], [6.522, 4.242, 25.618], [3.679, 9.511, 23.599], [6.154, 4.237, 20.088], [10.054, 0.74, 21.926], [3.714, 4.248, 25.565], [5.092, 7.745, 24.089], [7.674, 5.993, 25.187], [10.089, 7.751, 21.901], [1.277, 7.749, 25.608], [8.93, 2.497, 23.606], [5.086, 0.747, 24.088], [2.238, 0.99, 16.689], [1.275, 7.604, 12.822], [7.291, 5.85, 19.79], [10.336, 0.749, 24.09], [7.604, 0.609, 21.158], [3.699, 9.658, 21.433], [0.731, 4.417, 20.227], [6.527, 7.744, 25.614], [3.642, 5.897, 21.479], [6.294, 0.802, 19.468], [7.674, 9.498, 25.185], [3.722, 2.348, 21.577], [5.247, 4.117, 18.124], [2.113, 9.085, 20.337], [2.424, 5.996, 25.185], [6.201, 9.496, 23.799], [2.423, 2.498, 25.193], [8.962, 4.248, 25.562], [2.428, 0.874, 21.45], [1.27, 0.746, 25.617], [0.188, 3.995, 15.992], [2.612, 3.811, 20.702], [1.806, 6.243, 20.883], [5.594, 1.122, 17.545], [8.961, 0.746, 25.563], [7.564, 7.9, 21.322], [4.883, 4.233, 21.938], [8.585, 6.018, 21.39], [6.519, 0.747, 25.614], [9.898, 9.432, 19.791], [3.712, 0.749, 25.561], [1.273, 4.25, 25.62], [10.339, 7.749, 24.086], [3.333, 3.424, 18.449], [0.687, 7.733, 20.069], [10.338, 4.246, 24.094], [3.27, 2.852, 16.52], [8.929, 5.999, 23.602], [8.966, 7.75, 25.555], [3.681, 5.994, 23.602], [2.423, 9.501, 25.183], [3.679, 2.501, 23.607], [5.086, 4.243, 24.093], [3.096, 9.796, 16.358], [6.203, 5.992, 23.803], [8.72, 2.457, 21.353], [4.503, 7.745, 21.863], [4.772, 2.43, 19.89], [5.454, 10.454, 14.558], [0.11, 5.861, 16.906], [4.217, 4.862, 14.893], [8.722, 9.116, 14.114], [6.748, 5.459, 15.914], [7.378, 2.612, 19.707], [6.063, 7.721, 19.626], [2.463, 1.599, 18.642], [1.538, 1.782, 14.791], [7.843, 2.71, 16.601], [0.345, 0.564, 17.27], [5.56, 5.889, 13.931], [9.434, 9.238, 17.468], [5.991, 3.232, 16.263], [4.102, 7.743, 13.991], [10.374, 8.211, 15.481], [10.24, 2.634, 19.976], [7.234, 4.588, 12.117], [2.157, 4.059, 14.706], [10.306, 0.15, 13.986], [1.662, 4.599, 18.385], [4.695, 5.898, 19.869], [0.875, 0.683, 19.922], [6.303, 3.38, 14.075], [0.65, 7.693, 18.079], [9.574, 1.976, 15.537], [4.975, 9.73, 19.9], [8.211, 10.269, 15.878], [4.81, 9.418, 12.821], [5.918, 9.816, 16.443], [1.938, 8.222, 14.845], [1.77, 6.15, 15.564], [7.03, 7.848, 15.096]]}, "structure_after_r2SCAN": {"cell_angstrom": [10.5, 10.5, 31.0], "elements": "O O O O Si O Si O O O O O Si O O Si Si Si O Si Si O O O Si O Si O O Si O O O Si O O O O O Si Si O O Si O O O O O Si Si O O O O O O Si Si O Si O O O Si Si O O Si O O Si O Hf Hf O O O O O O O O O O O O Hf O O Hf Hf O O O Hf Hf O O Hf O Hf Hf O Hf Hf Hf Hf O O Hf O Hf O O O O O O O O O O Hf O O O O Hf Hf Hf Hf O O O O Hf O Hf O O Hf O O O Ce O Gd O O Gd O O O O Ce Gd Ce O O O O Gd O O O Gd O O Gd O O Ce Ce Ce O O", "tags": "010011110010000101000110111100010010000011101100100010111111000110101101212112222211122112221222111211121121112222121111211121222112122222212111111111111111111111111111111111111", "positions_angstrom": [[7.958, 3.794, 7.741], [6.267, 8.6, 10.097], [5.118, 6.359, 5.441], [9.864, 5.05, 6.19], [2.894, 9.702, 9.634], [0.753, 2.823, 9.84], [3.064, 4.642, 11.177], [5.932, 7.491, 17.347], [9.252, 0.925, 7.892], [0.346, 1.408, 5.759], [4.686, 4.717, 11.598], [6.62, 9.999, 7.755], [1.799, 3.466, 8.703], [5.679, 4.941, 7.53], [5.818, 0.955, 5.582], [1.754, 7.507, 11.277], [1.825, 1.175, 6.437], [6.914, 7.322, 10.851], [1.164, 7.209, 6.648], [4.845, 2.131, 6.132], [5.746, 4.946, 5.897], [6.306, 3.481, 9.804], [7.411, 2.028, 11.997], [1.703, 10.051, 6.442], [0.899, 1.364, 10.544], [2.497, 10.046, 13.45], [7.549, 3.228, 13.04], [6.343, 6.023, 10.079], [5.318, 7.782, 7.77], [0.31, 5.913, 7.222], [3.46, 8.271, 6.096], [2.35, 4.062, 12.469], [8.858, 8.914, 8.921], [5.643, 9.071, 8.704], [2.892, 8.719, 10.958], [2.117, 8.838, 8.521], [7.311, 4.863, 5.432], [4.976, 3.59, 5.38], [1.847, 2.175, 7.725], [2.095, 8.552, 6.922], [9.579, 7.58, 9.519], [5.354, 0.447, 11.525], [7.595, 0.51, 9.971], [9.296, 1.217, 6.263], [8.932, 3.133, 13.799], [3.037, 3.896, 9.689], [4.357, 10.012, 9.022], [9.771, 6.56, 8.247], [8.529, 7.186, 10.716], [6.4, 3.652, 8.214], [5.002, 7.804, 6.17], [8.697, 2.614, 5.686], [0.489, 7.736, 10.281], [8.28, 0.032, 5.713], [10.166, 0.358, 10.233], [7.502, 9.886, 12.44], [2.55, 6.161, 10.875], [8.935, 0.042, 9.215], [6.991, 0.579, 11.478], [8.52, 6.88, 17.159], [6.719, 10.214, 6.117], [3.318, 1.574, 5.859], [5.481, 2.404, 7.642], [1.095, 1.477, 12.141], [1.267, 0.602, 13.49], [8.514, 4.124, 6.244], [2.231, 0.61, 9.978], [6.064, 8.851, 5.493], [6.15, 4.646, 10.882], [6.332, 7.38, 12.354], [1.253, 4.799, 7.954], [7.084, 6.771, 16.429], [6.115, 2.343, 23.751], [8.714, 9.361, 21.476], [7.58, 2.341, 25.144], [7.267, 9.706, 18.463], [10.066, 4.173, 21.948], [0.862, 5.843, 23.754], [0.863, 9.348, 23.751], [0.865, 2.346, 23.761], [8.838, 9.356, 23.554], [3.626, 7.597, 25.51], [4.882, 0.611, 21.997], [7.548, 4.036, 21.629], [9.883, 5.792, 19.819], [6.432, 4.089, 25.573], [3.589, 9.358, 23.555], [6.1, 4.071, 20.061], [9.974, 0.585, 21.899], [3.625, 4.095, 25.521], [5.002, 7.592, 24.045], [7.585, 5.84, 25.143], [10.028, 7.598, 21.886], [1.188, 7.596, 25.563], [8.841, 2.344, 23.562], [4.996, 0.594, 24.043], [2.178, 0.883, 16.675], [1.252, 7.573, 12.792], [7.233, 5.672, 19.767], [10.246, 0.596, 24.046], [7.554, 0.434, 21.084], [3.649, 9.508, 21.4], [0.677, 4.273, 20.227], [6.438, 7.591, 25.569], [3.577, 5.723, 21.449], [6.206, 0.676, 19.416], [7.585, 9.345, 25.14], [3.667, 2.19, 21.547], [5.196, 3.947, 18.094], [2.061, 8.899, 20.353], [2.335, 5.843, 25.14], [6.112, 9.343, 23.755], [2.333, 2.345, 25.148], [8.872, 4.095, 25.517], [2.394, 0.712, 21.402], [1.181, 0.593, 25.572], [0.146, 3.811, 15.988], [2.547, 3.652, 20.693], [1.746, 6.076, 20.868], [5.466, 0.971, 17.532], [8.872, 0.593, 25.518], [7.528, 7.742, 21.26], [4.823, 4.075, 21.911], [8.526, 5.852, 21.356], [6.429, 0.594, 25.569], [9.842, 9.245, 19.768], [3.623, 0.596, 25.517], [1.184, 4.097, 25.575], [10.25, 7.596, 24.041], [3.285, 3.292, 18.444], [0.628, 7.573, 20.073], [10.249, 4.093, 24.049], [3.24, 2.731, 16.514], [8.839, 5.846, 23.557], [8.877, 7.597, 25.51], [3.592, 5.841, 23.557], [2.334, 9.348, 25.138], [3.59, 2.348, 23.563], [4.997, 4.09, 24.048], [2.893, 9.646, 16.293], [6.113, 5.839, 23.758], [8.647, 2.294, 21.314], [4.441, 7.577, 21.806], [4.713, 2.289, 19.86], [5.397, 10.421, 14.575], [0.097, 5.695, 16.904], [4.191, 4.747, 14.909], [8.763, 8.898, 13.968], [6.696, 5.304, 15.885], [7.308, 2.452, 19.679], [5.973, 7.547, 19.589], [2.427, 1.473, 18.611], [1.534, 1.632, 14.779], [7.672, 2.41, 16.473], [0.302, 0.452, 17.253], [5.516, 5.836, 13.923], [9.469, 9.066, 17.406], [5.831, 3.101, 16.171], [4.084, 7.637, 13.983], [10.371, 8.056, 15.467], [10.163, 2.506, 19.97], [7.247, 4.594, 12.094], [2.125, 3.94, 14.656], [10.335, -0.018, 13.916], [1.581, 4.425, 18.387], [4.617, 5.698, 19.835], [0.812, 0.538, 19.88], [6.243, 3.358, 13.998], [0.638, 7.504, 18.089], [9.499, 1.843, 15.466], [4.929, 9.603, 19.881], [8.235, 10.078, 15.76], [4.777, 9.404, 12.827], [6.079, 9.734, 16.412], [1.957, 8.098, 14.844], [1.722, 5.994, 15.546], [7.041, 7.684, 15.044]]}, "run_times": ["melt and quench of 2 cells with the learned potential PET-MAD, 64 runs (177 atoms): 2,506 to 5,642 s each on 4 vCPUs (AMD EPYC, Intel Xeon).", "r²SCAN relaxation in VASP, 128 runs (177 atoms): 2,319 to 20,330 s each on 16 vCPUs (AMD EPYC, Intel Xeon).", "HSE06 single point in VASP, 4 runs (177 atoms): 1,984 to 5,320 s each on 16 vCPUs (AMD EPYC)."]}